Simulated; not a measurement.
{"material": "amorphous Al₁O₀.₃₃N₀.₇₈ on monolayer MoSe₂", "family": "amorphous insulators on monolayer channels", "design": {"channel": "MoSe2", "host": "Al", "guest": null, "share": 0.1, "nitrogen": 0.7}, "what": "one periodic stack of amorphous Al₁O₀.₃₃N₀.₇₈ and monolayer MoSe₂, with two interfaces", "formula": "Al78Mo12H8N62O28Se24", "method": "A stack is periodic, with one perfect trigonal prismatic sheet of 12 formula units between the two faces of a film of the insulator. The film was melted and quenched alone by the learned potential PET-MAD, with every mass set to 25 u, and four hydrogens on each face, which extra anions balance (two H₂O in an oxide). Restraints kept it within 21 Å, the anions apart, and each hydrogen on an anion near its face. That potential, with D3's dispersion, laid the sheet on the film and set the stack's height. Then r²SCAN+rVV10 relaxed its atoms for up to about eight steps at Γ, and r²SCAN at one other k-point lined up the sheet and the film's middle by the potentials at their atoms. The insulator's edges are medians over 6 cells of the glass alone, which PET-MAD quenched and r²SCAN relaxed. They are from PBE0 with 1/ε∞ of exact exchange, in one snapshot of PET-MAD's zero-point and 300 K vibrations. The sheet is cut from the 2H crystal, as r²SCAN+rVV10 relaxes that. Its edges are the free sheet's in HSE06, each moved as spin–orbit coupling moves r²SCAN's. The code is our DFT code, but for the crystal, the spin–orbit shifts and the glass's ε∞, which are VASP's.", "check_against_measurements": {"summary": "This method failed its check, against 20 barriers for holes by photoemission on MoS₂ and WS₂ of one or more layers. A change of insulator was 1.31 eV off (root mean square), where 0.5 was allowed and predicting no change gives 1.28. The values were 1.0 eV off, and the worst, one each of TiO₂ and ZnO, 2.5 eV. Three changes of channel on silica were 0.95 eV off, against 0.57. Six conduction edges by internal photoemission were from 0.4 eV too low to 1.4 eV too high. These figures are from before hydrogen was tethered to the anions in the melt. The channel's gap, which the barrier for electrons subtracts, is unchecked, as are the density, the permittivity and the bonds.", "properties": {}}, "caveats": ["The barriers rest on the dipoles of the film's faces, which the potential and the assumed amount of hydrogen set, and the standard errors leave that out. The potential feels no long-range field, and nothing keeps a film unpolarised. So a stack's barriers are for the film's middle, between faces whose own can differ by 2 eV. An insulator that is grown on a sheet may meet it quite differently, and its screening of the sheet's gap isn't included.", "A stack has a gap if r²SCAN gives it over 0.3 eV at its one k-point. The others are averaged in, and the mean is unsound if they are the majority.", "By our own rule, a cell is partly crystallised if its cations' strongest Bragg peak is over half a perfect crystal's. Glassy ones have 0.15 to 0.4 of it, and some lie between.", "The hybrid's gaps of these glasses can miss those of real films by about 2 eV either way. Silica's is 9.9 eV against a measured 8.9 (Afanas'ev and Stesmans, 2000).", "The quick quench leaves defects in some films, such as molecules of water, or silicon with under four anions."], "this_stack": {"electron_barrier_ev": 1.314, "hole_barrier_ev": 1.25, "r2scan_gap_at_one_k_point_ev": 1.167}, "mean_of_all_stacks": {"electron_barrier_ev": 1.327, "hole_barrier_ev": 1.237, "percent_with_a_gap": 93.75}, "partly_crystallised": false, "strongest_bragg_peak_of_the_cations": 0.301, "closest_pair_across_without_hydrogen": {"atoms": "Se–Al", "angstrom": 2.74}, "hydrogens_on_no_anion": 0, "oxygens_with_two_or_more_hydrogens": 0, "quench_ps": 13.8, "structure_from_learned_potential": {"lattice_angstrom": [[11.46, 0.0, 0.0], [-5.73, 9.924, 0.0], [0.0, 0.0, 25.676]], "sites_fractional": [["Mo", 0.1386, 0.6488, 0.063], ["Se", 0.8071, 0.3148, 0.9977], ["Se", 0.8052, 0.3169, 0.1266], ["Mo", 0.3062, 0.9841, 0.0626], ["Se", 0.9735, 0.6493, 0.9974], ["Se", 0.9695, 0.6468, 0.1254], ["Mo", 0.1382, 0.1494, 0.062], ["Se", 0.8062, 0.8164, 0.9999], ["Se", 0.8055, 0.8158, 0.1272], ["Mo", 0.3055, 0.4832, 0.0628], ["Se", 0.9717, 0.1493, 0.9977], ["Se", 0.9733, 0.1494, 0.1274], ["Mo", 0.4757, 0.817, 0.0626], ["Se", 0.1388, 0.4828, 0.9984], ["Se", 0.1387, 0.483, 0.1274], ["Mo", 0.4705, 0.3149, 0.0613], ["Se", 0.1395, 0.9825, 0.9977], ["Se", 0.1378, 0.9826, 0.1261], ["Mo", 0.6376, 0.6496, 0.0634], ["Se", 0.3044, 0.3165, 0.9973], ["Se", 0.305, 0.3153, 0.1264], ["Mo", 0.8061, 0.9839, 0.0631], ["Se", 0.4723, 0.6496, 0.9982], ["Se", 0.4719, 0.6495, 0.1278], ["Mo", 0.6393, 0.1497, 0.0622], ["Se", 0.3067, 0.8165, 0.9985], ["Se", 0.3093, 0.8186, 0.1263], ["Mo", 0.8043, 0.4814, 0.0611], ["Se", 0.4716, 0.1481, 0.9975], ["Se", 0.4723, 0.1508, 0.1267], ["Mo", 0.9723, 0.8151, 0.0626], ["Se", 0.6378, 0.4856, 0.9982], ["Se", 0.6362, 0.4793, 0.125], ["Mo", 0.9727, 0.3157, 0.0629], ["Se", 0.6399, 0.9831, 0.9978], ["Se", 0.6399, 0.984, 0.1273], ["Al", 0.8127, 0.8478, 0.7145], ["O", 0.688, 0.8455, 0.2859], ["O", 0.2255, 0.8939, 0.7895], ["Al", 0.7922, 0.7649, 0.2627], ["O", 0.4861, 0.3868, 0.7349], ["Al", 0.1292, 0.0562, 0.4812], ["Al", 0.3489, 0.3599, 0.6938], ["Al", 0.0829, 0.8329, 0.7443], ["N", 0.918, 0.1373, 0.277], ["N", 0.126, 0.7624, 0.6861], ["Al", 0.5116, 0.1898, 0.8525], ["O", 0.1414, 0.0125, 0.7374], ["N", 0.3954, 0.801, 0.6927], ["Al", 0.7662, 0.533, 0.3552], ["N", 0.2268, 0.0006, 0.436], ["Al", 0.8983, 0.5455, 0.549], ["O", 0.4835, 0.9332, 0.7944], ["N", 0.2374, 0.4747, 0.2791], ["Al", 0.818, 0.3596, 0.7535], ["Al", 0.1072, 0.8108, 0.471], ["O", 0.6113, 0.4907, 0.613], ["N", 0.4511, 0.9384, 0.3995], ["N", 0.3095, 0.4287, 0.5614], ["N", 0.2778, 0.636, 0.4784], ["Al", 0.3064, 0.6467, 0.3163], ["O", 0.3469, 0.7161, 0.5865], ["O", 0.4077, 0.0222, 0.8723], ["Al", 0.5946, 0.6938, 0.327], ["Al", 0.1752, 0.8985, 0.6385], ["Al", 0.8609, 0.3019, 0.4976], ["N", 0.8988, 0.524, 0.8001], ["O", 0.7173, 0.1563, 0.445], ["Al", 0.0061, 0.3444, 0.6097], ["Al", 0.4131, 0.0603, 0.4394], ["N", 0.0358, 0.1375, 0.8166], ["O", 0.7578, 0.99, 0.3778], ["N", 0.1154, 0.7253, 0.2223], ["O", 0.4074, 0.3807, 0.3581], ["Al", 0.4287, 0.1541, 0.6464], ["N", 0.7588, 0.8149, 0.8771], ["N", 0.6537, 0.1148, 0.3242], ["Al", 0.4844, 0.9723, 0.7279], ["Al", 0.6167, 0.7711, 0.4723], ["Al", 0.585, 0.2676, 0.5445], ["Al", 0.8928, 0.9933, 0.4147], ["O", 0.664, 0.0255, 0.7252], ["Al", 0.3052, 0.0739, 0.7681], ["N", 0.9973, 0.1112, 0.4692], ["N", 0.8993, 0.4735, 0.3492], ["Al", 0.3502, 0.7298, 0.4112], ["N", 0.5174, 0.591, 0.4725], ["N", 0.9212, 0.0312, 0.6935], ["Al", 0.2279, 0.2744, 0.8113], ["Al", 0.4774, 0.4233, 0.8029], ["Al", 0.6702, 0.849, 0.6033], ["O", 0.7809, 0.8235, 0.4459], ["Al", 0.3521, 0.3934, 0.29], ["N", 0.8937, 0.7377, 0.7262], ["O", 0.4363, 0.3171, 0.2496], ["Al", 0.0917, 0.2875, 0.4344], ["Al", 0.9699, 0.0196, 0.6256], ["Al", 0.6287, 0.3759, 0.458], ["Al", 0.2987, 0.5371, 0.6154], ["Al", 0.1874, 0.9946, 0.3654], ["O", 0.6565, 0.5646, 0.8024], ["N", 0.0653, 0.308, 0.3657], ["O", 0.7469, 0.3697, 0.5051], ["N", 0.0109, 0.9961, 0.3642], ["Al", 0.714, 0.4276, 0.6406], ["Al", 0.9056, 0.8163, 0.5566], ["Al", 0.9266, 0.2244, 0.8162], ["O", 0.7749, 0.0671, 0.8334], ["N", 0.361, 0.0976, 0.3296], ["N", 0.4424, 0.6558, 0.3695], ["N", 0.1938, 0.2917, 0.736], ["N", 0.5466, 0.8688, 0.497], ["Al", 0.6439, 0.049, 0.393], ["Al", 0.092, 0.2941, 0.2991], ["N", 0.3441, 0.4514, 0.8281], ["Al", 0.3409, 0.5237, 0.4991], ["N", 0.1797, 0.556, 0.7614], ["Al", 0.1132, 0.3962, 0.723], ["N", 0.19, 0.2042, 0.2825], ["Al", 0.8337, 0.1316, 0.7027], ["N", 0.2439, 0.6828, 0.8512], ["Al", 0.0933, 0.5303, 0.4976], ["O", 0.2663, 0.8632, 0.5118], ["O", 0.7092, 0.5215, 0.4212], ["Al", 0.7855, 0.3797, 0.8493], ["O", 0.5818, 0.6819, 0.5757], ["N", 0.0436, 0.1916, 0.593], ["N", 0.2548, 0.1454, 0.5338], ["Al", 0.4927, 0.7096, 0.7102], ["N", 0.0111, 0.8724, 0.6202], ["Al", 0.2263, 0.2453, 0.5899], ["Al", 0.7029, 0.1444, 0.6036], ["N", 0.0988, 0.8293, 0.3262], ["Al", 0.0203, 0.0492, 0.2923], ["O", 0.0298, 0.8894, 0.5069], ["Al", 0.3376, 0.877, 0.8351], ["N", 0.9261, 0.2803, 0.7467], ["N", 0.9806, 0.4246, 0.5522], ["Al", 0.0328, 0.4426, 0.3825], ["N", 0.5309, 0.3775, 0.5142], ["N", 0.9726, 0.729, 0.4147], ["N", 0.6612, 0.7717, 0.6717], ["N", 0.3841, 0.8258, 0.2871], ["Al", 0.7483, 0.3068, 0.3244], ["Al", 0.5657, 0.2835, 0.7433], ["Al", 0.4775, 0.2719, 0.3533], ["Al", 0.9149, 0.0981, 0.5376], ["O", 0.5198, 0.2391, 0.4165], ["Al", 0.0632, 0.1138, 0.7402], ["N", 0.7381, 0.6047, 0.228], ["N", 0.1864, 0.6297, 0.3716], ["Al", 0.8193, 0.6824, 0.4544], ["N", 0.7972, 0.6467, 0.5255], ["N", 0.4089, 0.5429, 0.6716], ["Al", 0.6566, 0.7183, 0.8126], ["Al", 0.6012, 0.4639, 0.2615], ["N", 0.3751, 0.2217, 0.8138], ["O", 0.0346, 0.6469, 0.5038], ["N", 0.138, 0.4783, 0.6557], ["Al", 0.4163, 0.8655, 0.6258], ["Al", 0.3318, 0.5994, 0.8084], ["N", 0.7795, 0.1454, 0.5399], ["Al", 0.0675, 0.5444, 0.8176], ["Al", 0.2042, 0.655, 0.6985], ["N", 0.3433, 0.9813, 0.6116], ["N", 0.7749, 0.875, 0.7799], ["Al", 0.8712, 0.9793, 0.8344], ["N", 0.8767, 0.5579, 0.6183], ["N", 0.9602, 0.9009, 0.2515], ["Al", 0.0826, 0.8473, 0.2548], ["Al", 0.6105, 0.5555, 0.5399], ["Al", 0.4153, 0.4962, 0.4082], ["Al", 0.7924, 0.5719, 0.7601], ["Al", 0.2913, 0.8404, 0.2337], ["Al", 0.947, 0.7005, 0.6595], ["N", 0.509, 0.7191, 0.7838], ["Al", 0.3099, 0.1437, 0.2653], ["Al", 0.4427, 0.9825, 0.3272], ["Al", 0.057, 0.6751, 0.362], ["Al", 0.5713, 0.6042, 0.639], ["N", 0.6611, 0.2617, 0.7978], ["N", 0.7273, 0.4204, 0.7121], ["N", 0.4954, 0.1036, 0.5089], ["Al", 0.3675, 0.7823, 0.5198], ["Al", 0.6262, 0.0509, 0.4996], ["O", 0.5155, 0.5527, 0.2829], ["N", 0.6393, 0.3807, 0.3181], ["Al", 0.6439, 0.9373, 0.788], ["N", 0.2768, 0.3716, 0.4533], ["O", 0.2604, 0.9838, 0.2345], ["N", 0.61, 0.2419, 0.6133], ["N", 0.4426, 0.1087, 0.7171], ["N", 0.765, 0.6917, 0.3349], ["N", 0.3239, 0.2332, 0.644], ["Al", 0.7513, 0.02, 0.3077], ["O", 0.8435, 0.2222, 0.6452], ["N", 0.8365, 0.9309, 0.5725], ["Al", 0.9402, 0.8139, 0.3557], ["N", 0.6434, 0.3277, 0.8923], ["Al", 0.3534, 0.3178, 0.5061], ["Al", 0.3293, 0.0265, 0.5418], ["O", 0.5965, 0.9601, 0.6124], ["N", 0.0053, 0.3902, 0.4519], ["O", 0.9534, 0.3703, 0.8519], ["H", 0.909, 0.1255, 0.2374], ["H", 0.2442, 0.4921, 0.2397], ["H", 0.8097, 0.6017, 0.2059], ["H", 0.0647, 0.6245, 0.2267], ["H", 0.8036, 0.7662, 0.8935], ["H", 0.2486, 0.673, 0.8907], ["H", 0.7115, 0.8296, 0.908], ["H", 0.6371, 0.3506, 0.9297]]}, "structure_after_r2scan": {"lattice_angstrom": [[11.46, 0.0, 0.0], [-5.73, 9.924, 0.0], [0.0, 0.0, 25.676]], "sites_fractional": [["Mo", 0.1291, 0.6557, 0.0633], ["Se", 0.7974, 0.322, 0.998], ["Se", 0.7946, 0.3224, 0.1273], ["Mo", 0.2964, 0.9906, 0.0626], ["Se", 0.963, 0.6561, 0.9978], ["Se", 0.9608, 0.6531, 0.1269], ["Mo", 0.1282, 0.1553, 0.0625], ["Se", 0.7966, 0.8228, 0.001], ["Se", 0.7952, 0.8218, 0.1288], ["Mo", 0.2959, 0.4898, 0.0627], ["Se", 0.9617, 0.1559, 0.9981], ["Se", 0.9639, 0.1568, 0.1281], ["Mo", 0.4657, 0.8235, 0.0627], ["Se", 0.1292, 0.4898, 0.9981], ["Se", 0.1297, 0.4897, 0.128], ["Mo", 0.4603, 0.3208, 0.0613], ["Se", 0.1284, 0.9883, 0.9979], ["Se", 0.1294, 0.9899, 0.1275], ["Mo", 0.6277, 0.6553, 0.0639], ["Se", 0.2935, 0.3221, 0.9972], ["Se", 0.2955, 0.3221, 0.127], ["Mo", 0.7964, 0.9906, 0.0638], ["Se", 0.4633, 0.6562, 0.998], ["Se", 0.462, 0.6556, 0.1285], ["Mo", 0.6288, 0.1554, 0.0621], ["Se", 0.2969, 0.8226, 0.9986], ["Se", 0.3003, 0.8252, 0.127], ["Mo", 0.7942, 0.4884, 0.0618], ["Se", 0.4616, 0.1543, 0.9971], ["Se", 0.463, 0.1572, 0.127], ["Mo", 0.9632, 0.8219, 0.0637], ["Se", 0.6278, 0.4918, 0.9982], ["Se", 0.6251, 0.4849, 0.1263], ["Mo", 0.9633, 0.3231, 0.0632], ["Se", 0.6308, 0.9892, 0.9976], ["Se", 0.6298, 0.9908, 0.1281], ["Al", 0.8148, 0.8472, 0.7144], ["O", 0.6883, 0.8415, 0.285], ["O", 0.2264, 0.8936, 0.7906], ["Al", 0.7935, 0.7619, 0.2621], ["O", 0.4881, 0.384, 0.7355], ["Al", 0.1312, 0.0546, 0.481], ["Al", 0.3511, 0.3585, 0.6943], ["Al", 0.0853, 0.8328, 0.7447], ["N", 0.9188, 0.1351, 0.2768], ["N", 0.1305, 0.7643, 0.6866], ["Al", 0.5132, 0.1908, 0.8529], ["O", 0.1444, 0.0123, 0.7372], ["N", 0.3979, 0.7999, 0.6929], ["Al", 0.7677, 0.5304, 0.3547], ["N", 0.2291, 0.9994, 0.4358], ["Al", 0.9025, 0.5461, 0.5491], ["O", 0.4845, 0.9322, 0.7947], ["N", 0.2382, 0.4717, 0.2789], ["Al", 0.8207, 0.3592, 0.7541], ["Al", 0.1106, 0.8099, 0.4708], ["O", 0.6135, 0.4888, 0.613], ["N", 0.4521, 0.9359, 0.3991], ["N", 0.3114, 0.4273, 0.5614], ["N", 0.2804, 0.6341, 0.4783], ["Al", 0.3075, 0.644, 0.3158], ["O", 0.3503, 0.7154, 0.5866], ["O", 0.4114, 0.0227, 0.8732], ["Al", 0.5955, 0.6905, 0.3263], ["Al", 0.1803, 0.9045, 0.6402], ["Al", 0.8632, 0.3014, 0.4973], ["N", 0.9009, 0.5238, 0.8001], ["O", 0.7185, 0.1533, 0.4443], ["Al", 0.0085, 0.3441, 0.6094], ["Al", 0.4155, 0.0583, 0.4392], ["N", 0.0365, 0.136, 0.8161], ["O", 0.7592, 0.9873, 0.377], ["N", 0.1142, 0.7204, 0.2222], ["O", 0.4084, 0.3777, 0.3577], ["Al", 0.4325, 0.1547, 0.6462], ["N", 0.7608, 0.8137, 0.8773], ["N", 0.6537, 0.1111, 0.3235], ["Al", 0.4861, 0.9708, 0.7282], ["Al", 0.62, 0.7693, 0.4724], ["Al", 0.5881, 0.2668, 0.5439], ["Al", 0.8952, 0.9927, 0.414], ["O", 0.6658, 0.0238, 0.7256], ["Al", 0.3076, 0.0734, 0.7685], ["N", 0.9998, 0.1098, 0.4689], ["N", 0.9005, 0.4709, 0.3489], ["Al", 0.3519, 0.7278, 0.4108], ["N", 0.5204, 0.589, 0.4722], ["N", 0.9235, 0.0312, 0.6936], ["Al", 0.2293, 0.2738, 0.8118], ["Al", 0.4797, 0.4204, 0.8037], ["Al", 0.6729, 0.848, 0.6028], ["O", 0.7841, 0.8224, 0.4457], ["Al", 0.3528, 0.3902, 0.2894], ["N", 0.8971, 0.7381, 0.7262], ["O", 0.4375, 0.3134, 0.2487], ["Al", 0.0941, 0.2862, 0.4343], ["Al", 0.9725, 0.0197, 0.6256], ["Al", 0.6303, 0.374, 0.4573], ["Al", 0.3014, 0.5359, 0.6155], ["Al", 0.1889, 0.9929, 0.3651], ["O", 0.6585, 0.5632, 0.8022], ["N", 0.0671, 0.3061, 0.3654], ["O", 0.7479, 0.3672, 0.5041], ["N", 0.0133, 0.9941, 0.3637], ["Al", 0.7182, 0.4283, 0.6405], ["Al", 0.9094, 0.8157, 0.5567], ["Al", 0.9265, 0.2222, 0.8169], ["O", 0.776, 0.0641, 0.8337], ["N", 0.3615, 0.0947, 0.3288], ["N", 0.4439, 0.6532, 0.3691], ["N", 0.1963, 0.2916, 0.7367], ["N", 0.5501, 0.8673, 0.497], ["Al", 0.6452, 0.0458, 0.3924], ["Al", 0.0931, 0.2915, 0.2988], ["N", 0.3471, 0.451, 0.8282], ["Al", 0.344, 0.5225, 0.4989], ["N", 0.1818, 0.5553, 0.7616], ["Al", 0.1148, 0.395, 0.7233], ["N", 0.1908, 0.2015, 0.2814], ["Al", 0.835, 0.1308, 0.7028], ["N", 0.2451, 0.6821, 0.8517], ["Al", 0.0958, 0.529, 0.4977], ["O", 0.2704, 0.8624, 0.5113], ["O", 0.7119, 0.52, 0.4208], ["Al", 0.787, 0.3809, 0.8492], ["O", 0.5857, 0.6804, 0.5756], ["N", 0.0455, 0.1917, 0.593], ["N", 0.2566, 0.1441, 0.5339], ["Al", 0.4964, 0.7096, 0.7102], ["N", 0.0151, 0.8738, 0.6205], ["Al", 0.2281, 0.2443, 0.5899], ["Al", 0.7058, 0.1436, 0.6035], ["N", 0.0996, 0.8267, 0.3258], ["Al", 0.021, 0.0464, 0.2918], ["O", 0.0333, 0.8885, 0.507], ["Al", 0.3396, 0.877, 0.8359], ["N", 0.928, 0.2791, 0.7473], ["N", 0.9813, 0.4241, 0.5522], ["Al", 0.0348, 0.4408, 0.3822], ["N", 0.5327, 0.3756, 0.5137], ["N", 0.9756, 0.7278, 0.4147], ["N", 0.6636, 0.7706, 0.6714], ["N", 0.3832, 0.8225, 0.2866], ["Al", 0.7503, 0.3035, 0.3247], ["Al", 0.5697, 0.2827, 0.7432], ["Al", 0.4785, 0.269, 0.3528], ["Al", 0.9176, 0.0977, 0.5374], ["O", 0.522, 0.2367, 0.4158], ["Al", 0.0656, 0.1132, 0.7402], ["N", 0.7404, 0.6007, 0.2276], ["N", 0.1881, 0.6275, 0.3714], ["Al", 0.8228, 0.6809, 0.4543], ["N", 0.8005, 0.6454, 0.5255], ["N", 0.4116, 0.5415, 0.6719], ["Al", 0.6586, 0.7165, 0.8126], ["Al", 0.602, 0.4598, 0.261], ["N", 0.3756, 0.2202, 0.8146], ["O", 0.0386, 0.6469, 0.5038], ["N", 0.1408, 0.4775, 0.6558], ["Al", 0.4191, 0.8647, 0.6259], ["Al", 0.3345, 0.5992, 0.8085], ["N", 0.7821, 0.1449, 0.5396], ["Al", 0.0694, 0.544, 0.818], ["Al", 0.2076, 0.6551, 0.6985], ["N", 0.3467, 0.9811, 0.6118], ["N", 0.7767, 0.8732, 0.7799], ["Al", 0.873, 0.9775, 0.8342], ["N", 0.8814, 0.5593, 0.6185], ["N", 0.9611, 0.8987, 0.2504], ["Al", 0.0824, 0.8438, 0.2546], ["Al", 0.6126, 0.5538, 0.5392], ["Al", 0.4175, 0.494, 0.4079], ["Al", 0.7951, 0.5721, 0.7597], ["Al", 0.2906, 0.8371, 0.2332], ["Al", 0.9521, 0.7023, 0.6594], ["N", 0.5121, 0.7202, 0.7839], ["Al", 0.3104, 0.1407, 0.2645], ["Al", 0.4436, 0.9796, 0.3267], ["Al", 0.0582, 0.6725, 0.3618], ["Al", 0.5736, 0.6024, 0.6387], ["N", 0.6635, 0.2611, 0.7982], ["N", 0.7308, 0.4198, 0.7122], ["N", 0.4977, 0.1021, 0.5088], ["Al", 0.3706, 0.7809, 0.5197], ["Al", 0.6289, 0.0497, 0.4992], ["O", 0.5169, 0.5492, 0.2823], ["N", 0.641, 0.3772, 0.3177], ["Al", 0.6447, 0.9347, 0.7883], ["N", 0.2796, 0.3704, 0.4531], ["O", 0.2595, 0.9801, 0.2337], ["N", 0.6133, 0.2421, 0.6132], ["N", 0.4448, 0.1077, 0.7173], ["N", 0.7664, 0.6893, 0.3343], ["N", 0.3228, 0.2292, 0.6447], ["Al", 0.7512, 0.016, 0.3067], ["O", 0.8459, 0.2213, 0.6453], ["N", 0.8396, 0.9302, 0.5723], ["Al", 0.941, 0.8111, 0.3559], ["N", 0.6442, 0.3336, 0.8916], ["Al", 0.3551, 0.3153, 0.5058], ["Al", 0.3313, 0.0248, 0.5417], ["O", 0.5992, 0.9594, 0.6125], ["N", 0.0083, 0.3889, 0.4518], ["O", 0.9536, 0.3689, 0.852], ["H", 0.9108, 0.1233, 0.2371], ["H", 0.2456, 0.4894, 0.2395], ["H", 0.8156, 0.5974, 0.2081], ["H", 0.0623, 0.6201, 0.2289], ["H", 0.8027, 0.7648, 0.8957], ["H", 0.2497, 0.6719, 0.8912], ["H", 0.7116, 0.8311, 0.9067], ["H", 0.6363, 0.3665, 0.927]]}, "definitions": "The barrier for holes is the channel's valence edge less the insulator's, and that for electrons is the insulator's conduction edge less the channel's. By our own rule, the glass's valence edge passes over one filled level for every 20 anions, which in oxides usually puts it 0.2 to 0.7 eV under the highest, and with nitrogen can put it further. Its conduction edge passes over up to as many empty levels that are spread over fewer than ten atoms.", "run_times": ["r²SCAN and HSE06 on the channel in our DFT code, 2 runs (3 to 12 atoms): 10 to 58 s each on 16 vCPUs (AMD EPYC).", "melt, quench and vibrations of the glass with PET-MAD, 6 runs (135 atoms): 2,981 to 3,969 s each on 4 vCPUs (AMD EPYC).", "r²SCAN relaxation of the glass in our DFT code, 6 runs (135 atoms): 101 to 313 s each on 16 vCPUs (AMD EPYC, Intel Xeon).", "levels of the glass in our DFT code, once with HSE06 and twice with dielectric-dependent PBE0, 6 runs (135 atoms): 125 to 267 s each on 16 vCPUs (AMD EPYC).", "melt and quench of the film with PET-MAD, 16 runs (176 atoms): 951 to 3,625 s each on 4 vCPUs (AMD EPYC, Intel Xeon).", "relaxation of the sheet on the film with PET-MAD and D3, 16 runs (212 atoms): 435 to 797 s each on 4 vCPUs (AMD EPYC).", "r²SCAN+rVV10 relaxation of the stack in our DFT code, 16 runs (212 atoms): 73 to 247 s each on 16 vCPUs (AMD EPYC, Intel Xeon)."]}